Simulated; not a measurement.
{"formula": "Ta2WRh", "space_group": "P4/mmm", "property": "orbital make-up of the electronic states", "method": {"name": "r²SCAN, with Löwdin's projections of the states", "program": "our DFT code", "known_error": "In our tests on 61 crystals, our DFT code and VASP agreed within 0.05 eV on a centre and 1 point on a share nine times in ten, but another choice of orbitals often changes a share by 10 to 60% of itself, and typically moves a centre by 0.1 eV, or by 0.3 for an early metal's d and 0.7 for a metal's p."}, "notes": ["Our DFT code projects the states on free atoms' orbitals, made orthogonal by Löwdin's method, and our own script averages over energy, so counts and shares are approximate.", "A shell's centre is the mean energy of the middle 80% of its filled states, over all its element's atoms, and its marks are the means around their 10% and 90% points. Its count includes its share of the bonds, so a formally empty shell has one too.", "Energies are from the Fermi level, and states are counted down to −12 eV, or −17 for Ta 5d and W 5d. A shell may have gaps between its marks, so its centre is a mean and needn't be a level. Weight in a distant band can pull a mark far out, and the centre too.", "Densities of states are of both spins, and are converged to about 5%, except beside narrow peaks and in dips. Those at the Fermi level are averaged over about 0.1 eV, so beside a steep edge they take in its tail.", "The rest of the states lies in shells that aren't named, such as most elements' outer s, or in no orbital, as between the atoms. Most metals' empty p shells aren't projected on, so their neighbours' counts and shares take in part of that weight.", "These states are calculated without spin–orbit coupling, which would split Ta 5d and W 5d."], "values": {"filled_shells": {"Ta 5d": {"electrons_per_atom": 3.8, "centre_eV": -2.99, "lower_mark_eV": -5.2, "upper_mark_eV": -0.9}, "W 5d": {"electrons_per_atom": 5.1, "centre_eV": -2.51, "lower_mark_eV": -4.9, "upper_mark_eV": -0.9}, "Rh 4d": {"electrons_per_atom": 8.2, "centre_eV": -3.67, "lower_mark_eV": -5.2, "upper_mark_eV": -1.5}}, "states_at_the_fermi_level_per_eV_per_atom": 0.67, "mean_states_per_eV_per_atom_in_ranges_from_the_fermi_level": {"−1.5 to 0 eV": 0.7, "−0.3 to 0 eV": 0.62, "0 to 0.3 eV": 0.71, "0 to 1.5 eV": 0.85}, "shares_at_the_fermi_level_percent": {"Ta 5d": 47, "Rh 4d": 30, "W 5d": 9, "the rest": 14}, "states_at_the_fermi_level_per_eV_per_atom_of_its_element": {"Ta 5d": 0.63, "W 5d": 0.24, "Rh 4d": 0.81}}, "structure": {"cell": {"a": 4.471, "c": 3.267}, "sites": [["Ta", "2e", 0, 0.5, 0.5], ["W", "1a", 0, 0, 0], ["Rh", "1c", 0.5, 0.5, 0]], "relaxed_in": "r²SCAN", "starting_structure": "a calculated one from the Alexandria database"}, "ground_state": {"method": "r²SCAN", "program": "our DFT code", "energy_above_hull_meV_per_atom": 50, "magnetic_order": "none"}, "notes_on_the_results": {"notes": ["Within 1.5 eV of the Fermi level the density of states, per eV and atom and averaged over about 0.1 eV, is highest (1.38) at the lower end of that range. Within 1.5 eV of the Fermi level it is lowest (0.46) at −0.95 eV."]}, "run_times": {"this_property": ["Our DFT code, r²SCAN single point with density of states (4 atoms, 704 k-points, 4,500-point k-mesh for the density of states): 26 s on 4 vCPUs (Intel Xeon)."]}}